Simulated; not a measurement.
{"formula": "Ti5Ta5P6", "space_group": "Amm2", "property": "plasma frequency and Fermi velocity", "method": {"name": "r²SCAN", "program": "The DFT code and BoltzTraP2 26.3.1", "known_error": "In our tests on 28 metals, its plasma frequencies missed the measured ones by 13% in the median and were mostly too high, most of all in the magnets Fe and FeSn, at 1.7 and 2.6 times the measured."}, "notes": ["BoltzTraP2 interpolated the bands from 400 irreducible k-points. The sums over the Fermi surface are at 300 K, without spin–orbit coupling. The plasma frequency is Drude's, unscreened. All electrons are taken to have one mean free path λ, which isn't calculated. Correlations that make electrons heavier are left out."], "structure": {"cell": {"a": 5.078, "b": 12.621, "c": 7.253}, "sites": [["Ti", "2a", 0, 0, 0], ["Ti", "8f", 0.2488, 0.1664, 0.2487], ["Ta", "2b", 0.5, 0, 0.5022], ["Ta", "4d", 0, 0.1274, 0.6204], ["Ta", "4e", 0.5, 0.1242, 0.8737], ["P", "2a", 0, 0, 0.3541], ["P", "2b", 0.5, 0, 0.1432], ["P", "4d", 0, 0.1936, 0.945], ["P", "4e", 0.5, 0.1981, 0.5506]], "relaxed_in": "r²SCAN", "starting_structure": "a calculated one from the Alexandria database"}, "values": {"plasma_frequency_eV": 1.9, "rms_fermi_velocity_1e5_m_per_s": 1.85, "resistivity_times_mean_free_path_1e-16_ohm_m2": 28.1, "lowest_plasma_frequency_eV": 1.74, "highest_plasma_frequency_eV": 2.13, "resistivity_times_mean_free_path_along_best_axis_1e-16_ohm_m2": 22.6, "resistivity_times_mean_free_path_along_worst_axis_1e-16_ohm_m2": 32.1}, "ground_state": {"method": "r²SCAN", "program": "dft", "energy_above_hull_meV_per_atom": 81, "magnetic_order": "none"}, "notes_on_the_results": {"notes": ["The plasma frequency is 2.13 eV along a, 1.80 along c and 1.74 along b, with a root mean square of 1.90. On their own k-mesh, these sums have 0.58 states per eV and atom at the Fermi level.", "The resistivity times λ is 22.6 × 10⁻¹⁶ Ω m² along a, 31.8 along b and 32.1 along c, with a harmonic mean of 28.1."]}, "run_times": {"this_property": ["r²SCAN single point with band energies, 5 runs (16 atoms, 192 k-points): from 17 s (bands at 69 k-points) to 1.7 min (bands at 320 k-points) on 16 vCPUs, summing to 3.7 min.", "BoltzTraP2, band interpolation and Boltzmann transport, 3 runs (16 atoms): from 4 s (10 bands, 69 irreducible k-points) to 5 s (11 bands, 168 irreducible k-points) on 4 vCPUs (AMD EPYC), summing to 13 s.", "Together these used 61 vCPU-minutes."]}}